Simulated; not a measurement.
{"formula": "CuAsSe", "space_group": "Pbcn", "property": "spin–orbit splittings at the band edges", "method": {"name": "r²SCAN with spin–orbit coupling", "program": "dft", "known_error": "In our tests on 11 semiconductors with no atom heavier than tellurium, r²SCAN's split-off energies were typically 5% under the measured ones (in Carrier and Wei, arXiv:cond-mat/0403409), while its gaps are usually too narrow, and its spin splittings have had only one test against measurement (Sakano et al., arXiv:1205.3005)."}, "notes": ["The bands, and so the gap, were made self-consistent with spin–orbit coupling, with no atom moved.", "The remaining notes are on the crystal's structure and ground state.", "r²SCAN puts Cu's and Ag's filled d levels too high, so such a compound's gap is typically 0.6 to 1.1 eV too narrow, and can close."], "values": {"r²SCAN_gap_without_the_coupling_eV": 0.08, "r²SCAN_gap_with_the_coupling_eV": 0.0}, "structure": {"cell": {"a": 11.785, "b": 6.786, "c": 19.265}, "sites": [["Cu", "8d", 0.1674, 0.1843, 0.1396], ["Cu", "8d", 0.1684, 0.4759, 0.3056], ["Cu", "8d", 0.1699, 0.1426, 0.4714], ["As", "8d", 0.015, 0.0024, 0.684], ["As", "8d", 0.016, 0.3511, 0.8539], ["As", "8d", 0.0167, 0.3225, 0.5169], ["Se", "8d", 0.1656, 0.1434, 0.3471], ["Se", "8d", 0.1661, 0.4819, 0.6814], ["Se", "8d", 0.1665, 0.1874, 0.0152]], "relaxed_in": "r²SCAN", "starting_structure": "a measured one from the Crystallography Open Database"}, "ground_state": {"method": "r²SCAN", "program": "dft", "energy_above_hull_meV_per_atom": 0, "magnetic_order": "none"}, "notes_on_the_results": {"notes": ["With the coupling any gap is under 0.05 eV in this functional, so there are no band edges to tell of."]}, "run_times": {"this_property": ["r²SCAN+SOC single point with band energies (72 atoms, 24 k-points, with a search for the band edges over many further k-points): 5.8 min on 16 vCPUs (AMD EPYC)."]}}